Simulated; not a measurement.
{"formula": "Y4MnS7", "space_group": "Cm", "property": "piezoelectric response", "method": {"name": "r²SCAN, from the Berry phases and stresses of strained cells, the Born charges and the vibrations at Γ, at 0 K, with those charges from Berry phases, and with the electronic permittivity in HSE06, in its magnetic order and averaged over that order's domains", "program": "dft", "known_error": "In our tests of r²SCAN on three crystals like wurtzite, d₃₃ was 2 to 20% from the measured one, and a soft crystal's coefficients, or those whose electrons' and atoms' parts largely cancel, can be much further off; none of those tests was on a magnet."}, "notes": ["Perturbation theory here doesn't take r²SCAN with spin, so the electronic permittivity, on which k² and g rest in part, is HSE06's. In our tests HSE06's electronic permittivity was 5% below the measured one in MnO, and 7 to 25% below PBEsol+U's in four oxides.", "The coefficients are the independent ones of one structural domain, in Voigt's notation, with x along a and y in the plane of a and b. e is for a held strain, and d for a free crystal. Both change sign in the inverted crystal.", "The remaining notes are on the crystal's structure and ground state.", "r²SCAN can choose the wrong magnetic order, or give one to a crystal that really has none."], "caution": "Some of these results are doubtful; see the notes after them.", "values": {"largest_longitudinal_e_C_per_m2": null, "largest_longitudinal_d_pC_per_N": null, "largest_shear_d_pC_per_N": null, "size_of_hydrostatic_d_pC_per_N": null, "largest_longitudinal_g_mV_m_per_N": null, "largest_thickness_coupling_k2_percent": null, "largest_shear_thickness_coupling_k2_percent": null, "largest_clamped_film_e31f_C_per_m2": null, "largest_harvesting_figure_GPa": null, "e_C_per_m2": null, "d_pC_per_N": null}, "structure": {"cell": {"a": 12.553, "b": 3.806, "c": 11.473, "beta": 105.22}, "sites": [["Y", "2a", 0, 0, 0], ["Y", "2a", 0.1179, 0, 0.4387], ["Y", "2a", 0.3073, 0, 0.2023], ["Y", "2a", 0.6929, 0, 0.7967], ["Mn", "2a", 0.8893, 0, 0.5846], ["S", "2a", 0.0368, 0, 0.7822], ["S", "2a", 0.2724, 0, 0.6525], ["S", "2a", 0.3393, 0, 0.9534], ["S", "2a", 0.5041, 0, 0.5167], ["S", "2a", 0.6602, 0, 0.0578], ["S", "2a", 0.7483, 0, 0.3667], ["S", "2a", 0.9642, 0, 0.2216]], "relaxed_in": "r²SCAN", "starting_structure": "a calculated one from the Materials Project"}, "ground_state": {"method": "r²SCAN", "program": "dft", "energy_above_hull_meV_per_atom": 34, "magnetic_order": "antiferromagnetic"}, "notes_on_the_results": {"notes": ["Those differ slightly, which adds to the error of any difference between the runs, and can by itself fail a check.", "The numbers that follow are only as calculated, and are too unsure to count as results. A small error in the forces would change the coefficients e by more than a quarter, mostly through the vibration at 30 cm⁻¹. That vibration's kinetic energy is 54% S and 43% Y.", "Piezoelectric stress coefficients, with x along a and y in the plane of a and b: e₁₁ = −0.14, e₁₂ = −0.41, e₁₃ = 0.00, e₁₅ = 0.58, e₂₄ = −0.01, e₂₆ = 0.00, e₃₁ = −0.29, e₃₂ = −0.85, e₃₃ = −0.37 and e₃₅ = 1.30 C/m².", "Elastic constants, with the atoms free and no field: C₁₁ = 123, C₁₂ = 44.5, C₁₃ = 56.2, C₂₂ = 161, C₂₃ = 46.6, C₃₃ = 122, C₄₄ = 29.0, C₅₅ = 29.4, C₆₆ = 47.1, C₁₅ = −4.0, C₂₅ = 3.5, C₃₅ = −2.6 and C₄₆ = 0.6 GPa.", "The longitudinal e is largest in size along (x, y, z) = (0.67, 0.00, 0.74), at +1.06 C/m². Of that, +0.02 comes from the electrons with the atoms held, and +1.04 from the atoms' shifts, to which the vibration at 30 cm⁻¹ (54% S and 43% Y, by kinetic energy) gives +0.86.", "The coupling k² of a plate's longitudinal thickness vibration is too unsure to count as a result, since a strain or a vibration is so soft that a small error in its stiffness would change it by more than a quarter. A shear thickness vibration's k² is too unsure to count as a result, since a small error in the forces would change it by more than a quarter.", "A clamped film's transverse coefficient e₃₁,f is too unsure to count as a result, since a small error in the forces would change it by more than a quarter.", "The strain coefficients d are too unsure to count one by one, since together they would change by more than a quarter with C₁₁, C₂₂, … C₆₆ each 1 GPa stiffer and the vibrations stiffer by their likely error. Most of that change comes from the vibrations, the lowest of which is at 30 cm⁻¹. So stiffened, the largest longitudinal d would be 16.5 pC/N and the largest shear coefficient would be 31.0 pC/N. A plate's largest voltage coefficient g is less sensitive, and is 50.3 mV m/N in size, with the field along (x, y, z) = (−0.59, 0.00, 0.81). The hydrostatic coefficient is too unsure to count as a result, since a small error in the forces would change it by more than a quarter.", "Those oversensitive figures came out as follows: the longitudinal k² 3.3%, the shear k² 12.9%, e₃₁,f 2.22 C/m², e₃₁,f²/ε 11.1 GPa, the largest longitudinal d 24.6 pC/N, the largest shear coefficient 46.5 pC/N and the hydrostatic coefficient 5.6 pC/N.", "For comparison, the crystal was relaxed again and calculated wholly in PBEsol, with a U of 3.9 eV on Mn. Its volume there is 3.2% smaller. Its gap on the k-mesh is then 0.87 eV. That gives a largest longitudinal e of 0.48 C/m² and d of 5.9 pC/N. That relaxation, and any run in PBEsol with phonons or Berry phases, count in this record's times, but not in its values.", "The remaining notes are on the crystal's structure and ground state.", "Without a U, the gap in r²SCAN of a compound with moments on an open d shell can be several times too narrow."]}, "run_times": {"this_property": ["r²SCAN finite-difference Γ-point phonons with their ground state (24 atoms, 60 k-points, spin-polarised): 33 min on 16 vCPUs (AMD EPYC 9R45).", "r²SCAN single point with Berry-phase polarisation, 86 runs (24 atoms, spin-polarised): from 1.8 min (75 k-points) to 24 min (120 k-points) on 4 vCPUs, summing to 7.2 h.", "HSE06 single point (24 atoms, 18 k-points, spin-polarised): 87 s on 16 vCPUs (AMD EPYC).", "HSE06 DFPT permittivity and Born charges with their ground state (24 atoms, 18 k-points, further k-points of its own for the field's response, spin-polarised): 32 min on 32 vCPUs (AMD EPYC).", "r²SCAN finite-difference Γ-point phonons with their ground state (24 atoms, 192 k-points, spin-polarised): 4.4 h on 16 vCPUs (AMD EPYC).", "PBEsol+U single point, 2 runs (24 atoms, spin-polarised): 22 s (18 k-points) and 4.8 min (96 k-points) on 4 vCPUs.", "PBEsol+U single point (24 atoms, 90 k-points, spin-polarised): 4 s on one H100 GPU.", "PBEsol+U relaxation (24 atoms, 48 k-points, spin-polarised, 7 steps): 7.7 min on 4 vCPUs (Intel Xeon Platinum 8259CL).", "PBEsol+U single point with band energies (24 atoms, 90 k-points, bands at 132 k-points, spin-polarised): 2.2 min on 16 vCPUs (Intel Xeon Platinum 8375C).", "PBEsol+U single point with band energies (24 atoms, 90 k-points, bands at 14 k-points, spin-polarised): 4 s on one H100 GPU.", "PBEsol+U single point with band energies (24 atoms, 90 k-points, bands at 15 k-points, spin-polarised): 4.0 min on 4 vCPUs (Intel Xeon Platinum 8488C).", "PBEsol+U DFPT Γ-point phonons, permittivity and Born charges with their ground state (24 atoms, 60 k-points, further k-points of its own for the field's response, spin-polarised): 12 min on 16 vCPUs (Intel Xeon 6975P-C).", "PBEsol+U DFPT Γ-point phonons with their ground state (24 atoms, 192 k-points, spin-polarised): 35 min on 16 vCPUs (AMD EPYC).", "PBEsol+U single point with Berry-phase polarisation, 11 runs (24 atoms, 75 k-points, spin-polarised): 80 s to 3.2 min each on 4 vCPUs (Intel Xeon), summing to 27 min.", "PBEsol+U single point with Berry-phase polarisation, 2 runs (24 atoms, 75 k-points, spin-polarised): 23 to 63 s each on 16 vCPUs.", "Together these used 141 vCPU-hours and 8 s of an H100."]}}